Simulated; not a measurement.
{"formula": "Ti4WBi2", "space_group": "I4/mcm", "property": "orbital make-up of the electronic states", "method": {"name": "r²SCAN, with Löwdin's projections of the states", "program": "our DFT code", "known_error": "In our tests on 61 crystals, our DFT code and VASP agreed within 0.05 eV on a centre and 1 point on a share nine times in ten, but another choice of orbitals often changes a share by 10 to 60% of itself, and typically moves a centre by 0.1 eV, or by 0.3 for an early metal's d and 0.7 for a metal's p."}, "notes": ["Our DFT code projects the states on free atoms' orbitals, made orthogonal by Löwdin's method, and our own script averages over energy, so counts and shares are approximate.", "A shell's centre is the mean energy of the middle 80% of its filled states, over all its element's atoms, and its marks are the means around their 10% and 90% points. Its count includes its share of the bonds, so a formally empty shell has one too.", "Energies are from the Fermi level, and states are counted down to −17 eV. A shell may have gaps between its marks, so its centre is a mean and needn't be a level. Weight in a distant band can pull a mark far out, and the centre too.", "Densities of states are of both spins, and are converged to about 5%, except beside narrow peaks and in dips. Those at the Fermi level are averaged over about 0.1 eV, so beside a steep edge they take in its tail.", "The rest of the states lies in shells that aren't named, such as most elements' outer s, or in no orbital, as between the atoms. Most metals' empty p shells aren't projected on, so their neighbours' counts and shares take in part of that weight.", "These states are calculated without spin–orbit coupling, which would split Bi 6p and W 5d."], "caution": "The crystal's structure or ground state is in some doubt; see the notes after the results.", "values": {"filled_shells": {"Ti 3d": {"electrons_per_atom": 2.9, "centre_eV": -1.48, "lower_mark_eV": -3.6, "upper_mark_eV": -0.3}, "W 5d": {"electrons_per_atom": 5.1, "centre_eV": -2.42, "lower_mark_eV": -3.9, "upper_mark_eV": -1.1}, "Bi 6s": {"electrons_per_atom": 1.7, "centre_eV": -11.15, "lower_mark_eV": -11.8, "upper_mark_eV": -8.2}, "Bi 6p": {"electrons_per_atom": 3.8, "centre_eV": -2.81, "lower_mark_eV": -4.6, "upper_mark_eV": -0.9}}, "states_at_the_fermi_level_per_eV_per_atom": 0.38, "mean_states_per_eV_per_atom_in_ranges_from_the_fermi_level": {"−1.5 to 0 eV": 0.93, "−0.3 to 0 eV": 0.78, "0 to 0.3 eV": 0.54, "0 to 1.5 eV": 1.13}, "shares_at_the_fermi_level_percent": {"Ti 3d": 82, "Bi 6p": 7, "W 5d": 4, "the rest": 7}, "states_at_the_fermi_level_per_eV_per_atom_of_its_element": {"Ti 3d": 0.55, "W 5d": 0.1, "Bi 6s": 0.004, "Bi 6p": 0.091}}, "structure": {"cell": {"a": 10.63, "c": 5.22}, "sites": [["Ti", "16k", 0.0844, 0.203, 0], ["W", "4a", 0, 0, 0.25], ["Bi", "8h", 0.1414, 0.6414, 0]], "relaxed_in": "r²SCAN", "starting_structure": "a calculated one, made by putting other elements into a structure from the Materials Project or the Crystallography Open Database and relaxing it with the learned potential PET-OMat"}, "ground_state": {"method": "r²SCAN", "program": "our DFT code", "energy_above_hull_meV_per_atom": 73, "magnetic_order": "antiferromagnetic", "kind_of_order_is_decided_in_this_method": false}, "notes_on_the_results": {"notes": ["Within 1.5 eV of the Fermi level the density of states, per eV and atom and averaged over about 0.1 eV, is highest (1.84) at the upper end of that range. Within 1.5 eV of the Fermi level it is lowest (0.38) at the Fermi level.", "The remaining notes are on the crystal's structure and ground state.", "The magnetic order is undecided, since the lowest states are too close to rank with confidence. Only some starts reach its moments, and DFT often gives such a metal moments that the real one lacks, so this one's may not be real."]}, "run_times": {"this_property": ["Our DFT code, r²SCAN single point with density of states (14 atoms, 8×8×8 k-mesh, 14×14×14 k-mesh for the density of states, spin-polarised): 3.8 min on 16 vCPUs (AMD EPYC)."]}}